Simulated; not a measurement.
{"formula": "Dy5Bi3", "space_group": "Pnma", "property": "relaxed structure and formation energy", "method": {"name": "r²SCAN+rVV10", "program": "our DFT code", "known_error": "On compounds with a large volume per atom in our tests, it missed measured formation enthalpies by 0.06 eV per atom and volumes by 1.7% on average. Its competing phases and elements may have used any of our builds. Put on one zero, their energies agreed within 0.13 meV per atom in nine of ten, but about one magnetic run in fifty ended in another state."}, "notes": ["A learned potential took the relaxation's first steps, and DFT finished it. No distortion of lower symmetry was looked for, except any that an order of spins or orbitals brings, so the crystal may be unstable against one.", "The values with spin–orbit coupling rest on a further run, with no atom moved. All the others leave it out. In our tests on four compounds of Pb, formation energies lay 0.12 eV per atom below measured enthalpies on average without the coupling, and 0.03 below with it. The coupling's change in the states at the Fermi level is from a coarse mesh of k-points, which in our tests left it up to 0.06 per eV per atom off.", "The hull is built from a list of measured and predicted phases of these elements, in the same method. Most of those were relaxed by a learned potential and then loosely by DFT, which in a few left the potential's cell as it was.", "The states at the Fermi level are averaged over about 0.1 eV.", "A label such as Dy1 counts that element's sites, in the structure's order.", "The relaxed crystal is itself among the listed phases, one from the Materials Project.", "Dy is calculated as trivalent, with its 4f electrons held in the core, so their moment and levels are left out. Its PAW file is pslibrary's, regenerated with an added f projector that was set by agreement with VASP.", "Its values with spin–orbit coupling are our DFT code's without it, plus the changes that VASP finds in r²SCAN, since our DFT code can't add it with our PAW files that hold 4f electrons in the core."], "structure": {"cell": {"a": 8.17, "b": 9.408, "c": 11.946}, "sites": [["Dy", "4c", 0.0249, 0.25, 0.0118], ["Dy", "4c", 0.1854, 0.25, 0.2808], ["Dy", "4c", 0.3542, 0.25, 0.7856], ["Dy", "8d", 0.1944, 0.063, 0.5591], ["Bi", "4c", 0.4091, 0.25, 0.0422], ["Bi", "8d", 0.0661, 0.0044, 0.8259]], "relaxed_in": "r²SCAN+rVV10", "before_relaxation": {"source": "a calculated one from the Materials Project", "space_group": "Pnma", "cell": {"a": 8.236, "b": 9.461, "c": 12.033}, "sites": [["Dy", "4c", 0.0247, 0.25, 0.0118], ["Dy", "4c", 0.1852, 0.25, 0.2815], ["Dy", "4c", 0.355, 0.25, 0.7853], ["Dy", "8d", 0.194, 0.0636, 0.559], ["Bi", "4c", 0.4088, 0.25, 0.0418], ["Bi", "8d", 0.0663, 0.0043, 0.826]]}}, "values": {"formation_energy_eV_per_atom": -0.87, "energy_above_hull_meV_per_atom": 0, "band_gap_eV": 0.0, "states_at_fermi_level_per_eV_per_atom": 0.68, "unenhanced_sommerfeld_coefficient_mJ_per_K2_per_mol_of_atoms": 1.6, "density_g_per_cm3": 10.41, "volume_Å3_per_atom": 28.69, "magnetic_order_without_4f_moments": "none", "formation_energy_with_spin_orbit_eV_per_atom": -0.843, "band_gap_with_spin_orbit_eV": 0.0, "states_at_fermi_level_with_spin_orbit_per_eV_per_atom": 0.69, "dimensions_of_bonding": 3, "is_polar": false, "nearest_neighbours_Å": {"Dy–Bi": 3.07}, "neighbours": {"Dy1": "5 Bi (1 at 3.16, 2 at 3.17 and 2 at 3.22 Å) and 8 Dy at 3.33 to 3.82 Å", "Dy2": "6 Bi at 3.09 to 3.40 Å and 4 Dy (1 at 3.47, 1 at 3.72 and 2 at 3.76 Å)", "Dy3": "5 Bi (1 at 3.10, 2 at 3.18 and 2 at 3.33 Å) and 6 Dy at 3.48 to 3.82 Å", "Dy4": "5 Bi at 3.07 to 3.46 Å and 7 Dy at 3.33 to 3.78 Å", "Bi1": "8 Dy at 3.07 to 3.39 Å [triangular dodecahedron]", "Bi2": "9 Dy at 3.17 to 3.46 Å"}, "lowest_mixture_of_other_formulas": [{"formula": "Dy2Bi", "space_group": "I4/mmm", "share_of_atoms": 0.75, "formation_energy_eV_per_atom": -0.748, "structure_is_by_analogy": true}, {"formula": "DyBi", "space_group": "Fm-3m", "share_of_atoms": 0.25, "formation_energy_eV_per_atom": -1.117, "structure_is_from": "the Materials Project"}], "energy_above_that_mixture_meV_per_atom": -30}, "notes_on_the_results": {"notes": ["The formation energy is relative to hcp Dy (with weak ferromagnetic 5d moments in r²SCAN+rVV10; another order or stacking of that metal may lie slightly lower) and rhombohedral Bi.", "Another structure of this formula, one from the Materials Project in space group Pnma too, lies 5 meV per atom above the crystal, which counts as a tie, and has nearly the same volume.", "Formation energies here have false steps from one lanthanide to the next. The energy above the hull mostly cancels these steps. These calculations overstate the lanthanides' contraction.", "No lower state came from starting with parallel or opposed spins.", "In r²SCAN+rVV10 the crystal came out without moments, but a metal with much Dy can have a lower state with weak 5d moments, as the element has. Its formation energy, and any height above the hull, would then be slightly too high."]}, "run_times": {"relaxation_and_ground_state": ["The learned potential PET-OMat, first guess at the structure, which DFT may not use (32 atoms): 13 s on 4 vCPUs (Intel Xeon).", "Our DFT code, r²SCAN+rVV10 single point, 15 runs: from 11 s (32 atoms, 36 k-points, light settings) to 2.1 min (32 atoms, 36 k-points, spin-polarised, light settings) on 16 vCPUs, summing to 18 min.", "Our DFT code, r²SCAN+rVV10 relaxation (32 atoms, 54 k-points, 6 steps): 44 s on 16 vCPUs (Intel Xeon).", "Our DFT code, r²SCAN+rVV10 single point with band energies (32 atoms, 72 k-points, bands at 72 k-points): 67 s on 16 vCPUs (Intel Xeon)."]}}